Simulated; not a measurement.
{"formula": "Ti5Nb3", "space_group": "Pmm2", "property": "magnetic moments under pressure", "method": {"name": "r²SCAN, from cells of slightly less and more volume with the shape and atoms relaxed, at 0 K", "program": "dft", "known_error": "In our tests of r²SCAN on three strongly magnetic metals, the net moment's fall with pressure was within 12% of the measured one in two of them, but three times too small in YFe₂, and in 29 crystals whose d ln m/d ln V was 1 or more, another meta-GGA found no magnetic order in half, and typically differed by a factor of two in the rest."}, "caution": "The crystal's structure or ground state is in some doubt; see the notes after the results.", "values": {"log_moment_slope_with_log_volume": 2.8, "hydrostatic_bulk_modulus_GPa": 120}, "structure": {"cell": {"a": 3.283, "b": 6.551, "c": 6.576}, "sites": [["Ti", "1a", 0, 0, 0], ["Ti", "1a", 0, 0, 0.4697], ["Ti", "1b", 0, 0.5, 0.4835], ["Ti", "2h", 0.5, 0.2474, 0.7394], ["Nb", "1b", 0, 0.5, 0.9874], ["Nb", "2h", 0.5, 0.2557, 0.2321]], "relaxed_in": "r²SCAN", "starting_structure": "a calculated one from the Alexandria database"}, "ground_state": {"method": "r²SCAN", "program": "dft", "energy_above_hull_meV_per_atom": 54, "magnetic_order": "antiferromagnetic"}, "notes_on_the_results": {"notes": ["With 2% less and more volume (steps of 0.02 in ln V), and the shape and atoms relaxed, in the same magnetic order, the pressure changes by +2.50 and −2.32 GPa, which is a bulk modulus of 120 GPa. Each 1% of volume changes a by 0.31%, b by 0.29% and c by 0.40%.", "The integral of the spin density's size, which is 0.60 μB per atom, changes by −5.68% when squeezed and by +5.54% when stretched, so d ln m/d ln V is 2.80.", "The remaining notes are on the crystal's structure and ground state.", "Only some starts reach its moments, and DFT often gives such a metal moments that the real one lacks, so this one's may not be real."]}, "run_times": {"this_property": ["r²SCAN relaxation in a fixed cell, 6 runs (16 atoms, 320 k-points, spin-polarised): from 98 s (2 steps) to 8.6 min (4 steps) on 16 vCPUs (Intel Xeon), summing to 22 min."]}}